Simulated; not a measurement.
{"formula": "La2MgFe2", "space_group": "Cmmm", "property": "plasma frequency and Fermi velocity", "method": {"name": "r²SCAN", "program": "The DFT code and BoltzTraP2 26.3.1", "known_error": "In our tests on 28 metals, its plasma frequencies missed the measured ones by 13% in the median and were mostly too high, most of all in the magnets Fe and FeSn, at 1.7 and 2.6 times the measured."}, "notes": ["BoltzTraP2 interpolated the bands from 288 irreducible k-points. The sums over the Fermi surface are at 300 K, without spin–orbit coupling. The plasma frequency is Drude's, unscreened. All electrons are taken to have one mean free path λ, which isn't calculated. Correlations that make electrons heavier are left out.", "These are the figures of the magnetic order that is given, and can change much with that order.", "The remaining notes are on the crystal's structure and ground state.", "r²SCAN puts the magnetic metals Cr, Fe and Co too low in energy beside many of their compounds, so one that has been made can seem unstable, most of all where that element is among its competing phases.", "r²SCAN can give a metal moments that are too large, or that the real one lacks, and can choose the wrong order."], "values": {"plasma_frequency_eV": 3.31, "rms_fermi_velocity_1e5_m_per_s": 4.19, "resistivity_times_mean_free_path_1e-16_ohm_m2": 20.2, "lowest_plasma_frequency_eV": 2.73, "highest_plasma_frequency_eV": 3.8, "resistivity_times_mean_free_path_along_best_axis_1e-16_ohm_m2": 15.9, "resistivity_times_mean_free_path_along_worst_axis_1e-16_ohm_m2": 29.5, "spin_polarisation_of_current_percent": 22}, "structure": {"cell": {"a": 4.322, "b": 14.866, "c": 3.93}, "sites": [["La", "4i", 0, 0.1372, 0], ["Mg", "2c", 0.5, 0, 0.5], ["Fe", "4j", 0, 0.292, 0.5]], "relaxed_in": "r²SCAN", "starting_structure": "a guess, made by putting other elements into a known structure and scaling its cell"}, "ground_state": {"method": "r²SCAN", "program": "dft", "energy_above_hull_meV_per_atom": 194, "magnetic_order": "ferromagnetic"}, "notes_on_the_results": {"notes": ["The plasma frequency is 3.80 eV along a, 3.30 along c and 2.73 along b, with a root mean square of 3.31.", "The resistivity times λ is 15.9 × 10⁻¹⁶ Ω m² along a, 19.4 along c and 29.5 along b, with a harmonic mean of 20.2.", "The mean plasma frequency is 2.58 eV for the majority spin and 2.06 eV for the minority spin, which add in squares. In these sums the two spins have 0.26 and 0.34 states per eV and atom, with root-mean-square velocities of 4.94 and 3.49 × 10⁵ m/s. With one relaxation time, the current's spin polarisation is 22%, in favour of the majority spin."]}, "run_times": {"this_property": ["r²SCAN single point with band energies, 3 runs (5 atoms, 672 k-points, spin-polarised): from 15 s (bands at 110 k-points) to 16 s (bands at 320 k-points) on 16 vCPUs (AMD EPYC), summing to 47 s.", "BoltzTraP2, band interpolation and Boltzmann transport, 2 runs (5 atoms): 6 s (9 bands, 110 irreducible k-points) and 7 s (12 bands, 288 irreducible k-points) on 4 vCPUs (AMD EPYC).", "Together these used 13 vCPU-minutes."]}}